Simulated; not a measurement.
{"formula": "Tl3BiI4Br2", "space_group": "C2", "property": "Bader charges", "method": {"name": "r²SCAN+rVV10, with Bader's analysis of the density", "program": "our DFT code", "known_error": "In our tests on over 100 crystals, our DFT code's and VASP's mean charges of an element differed by 0.01 e in the median, and by about 0.3 e at most, in perchlorates, where our DFT code's match a calculation with all the electrons."}, "notes": ["A Bader charge is not an oxidation state: in a salt it's usually smaller, and in an alloy it also counts how the atoms share the space.", "Our own script averages the atoms' charges, and gives any maximum of the density on a bond between two like atoms of a non-metal or metalloid to those atoms.", "The values leave out spin–orbit coupling.", "The remaining notes are on the crystal's structure and ground state.", "Without spin–orbit coupling, the gap in r²SCAN+rVV10 of a compound of Pb, Bi or Po can be far wider than the real one, as it is in PbTe and Bi₂Te₃.", "With spin–orbit coupling a gap in r²SCAN+rVV10 is usually too narrow, so it needn't be nearer the real one than the gap without."], "values": {"mean_charges_e": {"Tl": 0.62, "Bi": 1.3, "I": -0.49, "Br": -0.6}, "mean_basin_volumes_Å3": {"Tl": 33.3, "Bi": 23.9, "I": 50.3, "Br": 40.0}}, "structure": {"cell": {"a": 8.068, "b": 14.444, "c": 7.711, "beta": 109.34}, "sites": [["Tl", "2a", 0, 0, 0], ["Tl", "2a", 0, 0.3485, 0], ["Tl", "2b", 0, 0.8522, 0.5], ["Bi", "2a", 0, 0.676, 0], ["I", "4c", 0.233, 0.6741, 0.7502], ["I", "4c", 0.2319, 0.533, 0.2665], ["Br", "4c", 0.224, 0.8181, 0.2269]], "relaxed_in": "r²SCAN+rVV10", "starting_structure": "a calculated one, made by putting other elements into a structure from the Materials Project or the Crystallography Open Database and relaxing it with the learned potential PET-OMat"}, "ground_state": {"method": "r²SCAN+rVV10", "program": "our DFT code", "energy_above_hull_meV_per_atom": 56, "magnetic_order": "none"}, "notes_on_the_results": {"notes": ["The basins leave out 4% of the cell, where the density is under 0.001 electrons per bohr³."]}, "run_times": {"this_property": ["Our DFT code, r²SCAN+rVV10 single point with Bader charges (10 atoms, 96 k-points): 23 s on 16 vCPUs (Intel Xeon)."]}}